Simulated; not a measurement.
{"material": "I in Ag", "family": "solutes and stacking faults in silver and gold", "design": {"metal": "Ag", "solute": "I"}, "subject": "A solute's effect on the intrinsic stacking fault of an fcc metal", "method": "The DFT code: r²SCAN with PAW at 420 eV and Gaussian smearing of 0.2 eV, extrapolated to none. Periodic stacks of six close-packed layers of four atoms, with and without an intrinsic fault, have their atoms relaxed in a fixed cell, on a mesh of 15×15×5 k-points, or 17×17×6 in Cu. A solute's volume comes from the stress in a cube of 108 atoms, which the learned potential PET-OMat relaxes first. It has 6×6×6 k-points, or 3×3×3 where a solute off centre leaves too little symmetry, which moved three solutes' volumes by 0.3 to 0.8 Å³. Solutes from Ti to Co, Nb to Ru and Ta to Os are given a starting spin. If PET-OMat finds that a rattle lowers any stack with the solute, all four start from its rattled minima. Those stacks, and the ones with spin in Ag or Au, have 11×11×4 k-points, or 13×13×5 in Cu.", "check_against_measurements": {"summary": "Six pure metals' faults were compared with the medians of electron microscopy's values (among them Cockayne 1971, Stobbs 1971, Jenkins 1972, Carter 1977, Mills 1989 and Balk 2001), and the ratio between two of them was about 30% off. Five solutes' slopes were 1.6 mJ/m² off for each at.%, against 2.7 for predicting no change: Sn in Ag (Ruff 1967), and in Cu, where ours were all steeper, Al (Carter 1977 and others), Mn (Phil. Mag. A 56, 161, 1987), Zn (Howie 1961) and Ge (J. Phys. Soc. Japan 18 Suppl. II, 118, 1963), the last two being single alloys of 8 to 10 at.% that we set against other studies' pure Cu. A sixth, Mg in Al (Kritzinger 1967), whose measured change is within its own error, was missed by 36. Those slopes took the pure metal as the zero. After tests in thicker stacks the third layer replaced it, and the same five are then 0.95 mJ/m² off, which is no fresh test. Differences between solutes were tested only within Cu, while nothing checks a solute in Au or the added volume.", "properties": {"slope of the stacking-fault energy": {"bar": "missed, with an error of 1.6 mJ/m² on five solutes in Cu and Ag, which is just at the bar and beats the 2.7 of predicting no change, though counting an imprecise measurement in Al would make both about 15, and the slope's zero has since been changed", "least_change_taken_as_resolved": "2.4 mJ/m² per at.%"}}}, "limits": "All is at 0 K. The solute takes the place of a metal atom and lies at random, so it doesn't gather at the fault, and whether it would dissolve or precipitate isn't tested. Each solute has six images of itself two bond lengths away in its layer, with their spins parallel. The third layer is the slope's zero, which leaves out whatever the solute does from afar, as by swelling the lattice. For six solutes in Cu, five of them picked since their third layer lay far from the pure metal's value, stacks of twelve layers gave slopes within 1.0 mJ/m² of these with their own farthest layer as the zero, and within 2.6 with the pure metal as the zero. All four slopes that were checked in Cu were 0.4 to 1.2 mJ/m² too negative, so the sign of a slope smaller than that is unsure. A solute with spin starts from one state in each cell, and no lower one is sought. In the DFT code, another start lowered the unrelaxed stack with the solute beside the fault by 0.04 to 0.06 eV for Ti in Ag, by 0.02 for V in Au, and by under 0.01 for six other pairs. There 0.01 eV is 0.4 mJ/m² in the slope, so the sign of Ti's in Ag is unsure.", "values": [{"property": "volume that one dissolved atom adds", "value": 17.072, "unit": "Å³"}, {"property": "stacking-fault energy of the pure metal", "value": 18.212, "unit": "mJ/m²"}, {"property": "slope of the stacking-fault energy", "value": -3.227, "unit": "mJ/m² per at.%"}], "report": "Ag is fcc here, with a = 4.105 Å and a bulk modulus of 102 GPa.\nIn the grain, I (in place of one Ag, 12 neighbours at 3.02 Å and the next at 4.12) changes the volume by +17.07 Å³, or +99% of one Ag atom's. The learned potential PET-OMat relaxed that cell, and r²SCAN's forces on it were too small to ask for a further step.\nAt 0 K, the intrinsic stacking fault of pure Ag costs 18.2 mJ/m². With I as a quarter of the first, second or third layer from the fault, it costs 4.9, 21.6 or 33.5. In so thin a stack the solute's images can shift all three alike, so the third is taken as the zero. A random solution has the first two's differences from it on both sides of the fault, so each at.% changes the fault's energy by -3.23 mJ/m².", "cells": [{"cell": "clean grain", "dft_version": "0.2.0", "k_mesh": [6, 6, 6], "energy_eV": -821225.5032094361, "stress_GPa": [[0.0319, -0.0, 0.0], [-0.0, 0.0319, -0.0], [0.0, -0.0, 0.0319]], "total_site_moment_bohr_magnetons": 0.0, "start_made_by": "the ideal lattice", "start_angstrom": {"symbols": ["Ag", "Ag", "Ag", "Ag", "Ag", "Ag", "Ag", "Ag", "Ag", "Ag", "Ag", "Ag", "Ag", "Ag", "Ag", "Ag", "Ag", "Ag", "Ag", "Ag", "Ag", "Ag", "Ag", "Ag", "Ag", "Ag", "Ag", "Ag", "Ag", "Ag", "Ag", "Ag", "Ag", "Ag", "Ag", "Ag", "Ag", "Ag", "Ag", "Ag", "Ag", "Ag", "Ag", "Ag", "Ag", "Ag", "Ag", "Ag", "Ag", "Ag", "Ag", "Ag", "Ag", "Ag", "Ag", "Ag", "Ag", "Ag", "Ag", "Ag", "Ag", "Ag", "Ag", "Ag", "Ag", "Ag", "Ag", "Ag", "Ag", "Ag", "Ag", "Ag", "Ag", "Ag", "Ag", "Ag", "Ag", "Ag", "Ag", "Ag", "Ag", "Ag", "Ag", "Ag", "Ag", "Ag", "Ag", "Ag", "Ag", "Ag", "Ag", "Ag", "Ag", "Ag", "Ag", "Ag", "Ag", "Ag", "Ag", "Ag", "Ag", "Ag", "Ag", "Ag", "Ag", "Ag", "Ag", "Ag"], "cell": [[12.3144, 0.0, 0.0], [0.0, 12.3144, 0.0], [0.0, 0.0, 12.3144]], "positions": [[0.0, 0.0, 0.0], [0.0, 2.0524, 2.0524], [2.0524, 0.0, 2.0524], [2.0524, 2.0524, 0.0], [0.0, 0.0, 4.1048], [0.0, 2.0524, 6.1572], [2.0524, 0.0, 6.1572], [2.0524, 2.0524, 4.1048], [0.0, 0.0, 8.2096], [0.0, 2.0524, 10.262], [2.0524, 0.0, 10.262], [2.0524, 2.0524, 8.2096], [0.0, 4.1048, 0.0], [0.0, 6.1572, 2.0524], [2.0524, 4.1048, 2.0524], [2.0524, 6.1572, 0.0], [0.0, 4.1048, 4.1048], [0.0, 6.1572, 6.1572], [2.0524, 4.1048, 6.1572], [2.0524, 6.1572, 4.1048], [0.0, 4.1048, 8.2096], [0.0, 6.1572, 10.262], [2.0524, 4.1048, 10.262], [2.0524, 6.1572, 8.2096], [0.0, 8.2096, 0.0], [0.0, 10.262, 2.0524], [2.0524, 8.2096, 2.0524], [2.0524, 10.262, 0.0], [0.0, 8.2096, 4.1048], [0.0, 10.262, 6.1572], [2.0524, 8.2096, 6.1572], [2.0524, 10.262, 4.1048], [0.0, 8.2096, 8.2096], [0.0, 10.262, 10.262], [2.0524, 8.2096, 10.262], [2.0524, 10.262, 8.2096], [4.1048, 0.0, 0.0], [4.1048, 2.0524, 2.0524], [6.1572, 0.0, 2.0524], [6.1572, 2.0524, 0.0], [4.1048, 0.0, 4.1048], [4.1048, 2.0524, 6.1572], [6.1572, 0.0, 6.1572], [6.1572, 2.0524, 4.1048], [4.1048, 0.0, 8.2096], [4.1048, 2.0524, 10.262], [6.1572, 0.0, 10.262], [6.1572, 2.0524, 8.2096], [4.1048, 4.1048, 0.0], [4.1048, 6.1572, 2.0524], [6.1572, 4.1048, 2.0524], [6.1572, 6.1572, 0.0], [4.1048, 4.1048, 4.1048], [4.1048, 6.1572, 6.1572], [6.1572, 4.1048, 6.1572], [6.1572, 6.1572, 4.1048], [4.1048, 4.1048, 8.2096], [4.1048, 6.1572, 10.262], [6.1572, 4.1048, 10.262], [6.1572, 6.1572, 8.2096], [4.1048, 8.2096, 0.0], [4.1048, 10.262, 2.0524], [6.1572, 8.2096, 2.0524], [6.1572, 10.262, 0.0], [4.1048, 8.2096, 4.1048], [4.1048, 10.262, 6.1572], [6.1572, 8.2096, 6.1572], [6.1572, 10.262, 4.1048], [4.1048, 8.2096, 8.2096], [4.1048, 10.262, 10.262], [6.1572, 8.2096, 10.262], [6.1572, 10.262, 8.2096], [8.2096, 0.0, 0.0], [8.2096, 2.0524, 2.0524], [10.262, 0.0, 2.0524], [10.262, 2.0524, 0.0], [8.2096, 0.0, 4.1048], [8.2096, 2.0524, 6.1572], [10.262, 0.0, 6.1572], [10.262, 2.0524, 4.1048], [8.2096, 0.0, 8.2096], [8.2096, 2.0524, 10.262], [10.262, 0.0, 10.262], [10.262, 2.0524, 8.2096], [8.2096, 4.1048, 0.0], [8.2096, 6.1572, 2.0524], [10.262, 4.1048, 2.0524], [10.262, 6.1572, 0.0], [8.2096, 4.1048, 4.1048], [8.2096, 6.1572, 6.1572], [10.262, 4.1048, 6.1572], [10.262, 6.1572, 4.1048], [8.2096, 4.1048, 8.2096], [8.2096, 6.1572, 10.262], [10.262, 4.1048, 10.262], [10.262, 6.1572, 8.2096], [8.2096, 8.2096, 0.0], [8.2096, 10.262, 2.0524], [10.262, 8.2096, 2.0524], [10.262, 10.262, 0.0], [8.2096, 8.2096, 4.1048], [8.2096, 10.262, 6.1572], [10.262, 8.2096, 6.1572], [10.262, 10.262, 4.1048], [8.2096, 8.2096, 8.2096], [8.2096, 10.262, 10.262], [10.262, 8.2096, 10.262], [10.262, 10.262, 8.2096]]}, "relaxed_by_dft_angstrom": {"symbols": ["Ag", "Ag", "Ag", "Ag", "Ag", "Ag", "Ag", "Ag", "Ag", "Ag", "Ag", "Ag", "Ag", "Ag", "Ag", "Ag", "Ag", "Ag", "Ag", "Ag", "Ag", "Ag", "Ag", "Ag", "Ag", "Ag", "Ag", "Ag", "Ag", "Ag", "Ag", "Ag", "Ag", "Ag", "Ag", "Ag", "Ag", "Ag", "Ag", "Ag", "Ag", "Ag", "Ag", "Ag", "Ag", "Ag", "Ag", "Ag", "Ag", "Ag", "Ag", "Ag", "Ag", "Ag", "Ag", "Ag", "Ag", "Ag", "Ag", "Ag", "Ag", "Ag", "Ag", "Ag", "Ag", "Ag", "Ag", "Ag", "Ag", "Ag", "Ag", "Ag", "Ag", "Ag", "Ag", "Ag", "Ag", "Ag", "Ag", "Ag", "Ag", "Ag", "Ag", "Ag", "Ag", "Ag", "Ag", "Ag", "Ag", "Ag", "Ag", "Ag", "Ag", "Ag", "Ag", "Ag", "Ag", "Ag", "Ag", "Ag", "Ag", "Ag", "Ag", "Ag", "Ag", "Ag", "Ag", "Ag"], "cell": [[12.3144, 0.0, 0.0], [0.0, 12.3144, 0.0], [0.0, 0.0, 12.3144]], "positions": [[0.0, 0.0, 0.0], [0.0, 2.0524, 2.0524], [2.0524, 0.0, 2.0524], [2.0524, 2.0524, 0.0], [0.0, 0.0, 4.1048], [0.0, 2.0524, 6.1572], [2.0524, 0.0, 6.1572], [2.0524, 2.0524, 4.1048], [0.0, 0.0, 8.2096], [0.0, 2.0524, 10.262], [2.0524, 0.0, 10.262], [2.0524, 2.0524, 8.2096], [0.0, 4.1048, 0.0], [0.0, 6.1572, 2.0524], [2.0524, 4.1048, 2.0524], [2.0524, 6.1572, 0.0], [0.0, 4.1048, 4.1048], [0.0, 6.1572, 6.1572], [2.0524, 4.1048, 6.1572], [2.0524, 6.1572, 4.1048], [0.0, 4.1048, 8.2096], [0.0, 6.1572, 10.262], [2.0524, 4.1048, 10.262], [2.0524, 6.1572, 8.2096], [0.0, 8.2096, 0.0], [0.0, 10.262, 2.0524], [2.0524, 8.2096, 2.0524], [2.0524, 10.262, 0.0], [0.0, 8.2096, 4.1048], [0.0, 10.262, 6.1572], [2.0524, 8.2096, 6.1572], [2.0524, 10.262, 4.1048], [0.0, 8.2096, 8.2096], [0.0, 10.262, 10.262], [2.0524, 8.2096, 10.262], [2.0524, 10.262, 8.2096], [4.1048, 0.0, 0.0], [4.1048, 2.0524, 2.0524], [6.1572, 0.0, 2.0524], [6.1572, 2.0524, 0.0], [4.1048, 0.0, 4.1048], [4.1048, 2.0524, 6.1572], [6.1572, 0.0, 6.1572], [6.1572, 2.0524, 4.1048], [4.1048, 0.0, 8.2096], [4.1048, 2.0524, 10.262], [6.1572, 0.0, 10.262], [6.1572, 2.0524, 8.2096], [4.1048, 4.1048, 0.0], [4.1048, 6.1572, 2.0524], [6.1572, 4.1048, 2.0524], [6.1572, 6.1572, 0.0], [4.1048, 4.1048, 4.1048], [4.1048, 6.1572, 6.1572], [6.1572, 4.1048, 6.1572], [6.1572, 6.1572, 4.1048], [4.1048, 4.1048, 8.2096], [4.1048, 6.1572, 10.262], [6.1572, 4.1048, 10.262], [6.1572, 6.1572, 8.2096], [4.1048, 8.2096, 0.0], [4.1048, 10.262, 2.0524], [6.1572, 8.2096, 2.0524], [6.1572, 10.262, 0.0], [4.1048, 8.2096, 4.1048], [4.1048, 10.262, 6.1572], [6.1572, 8.2096, 6.1572], [6.1572, 10.262, 4.1048], [4.1048, 8.2096, 8.2096], [4.1048, 10.262, 10.262], [6.1572, 8.2096, 10.262], [6.1572, 10.262, 8.2096], [8.2096, 0.0, 0.0], [8.2096, 2.0524, 2.0524], [10.262, 0.0, 2.0524], [10.262, 2.0524, 0.0], [8.2096, 0.0, 4.1048], [8.2096, 2.0524, 6.1572], [10.262, 0.0, 6.1572], [10.262, 2.0524, 4.1048], [8.2096, 0.0, 8.2096], [8.2096, 2.0524, 10.262], [10.262, 0.0, 10.262], [10.262, 2.0524, 8.2096], [8.2096, 4.1048, 0.0], [8.2096, 6.1572, 2.0524], [10.262, 4.1048, 2.0524], [10.262, 6.1572, 0.0], [8.2096, 4.1048, 4.1048], [8.2096, 6.1572, 6.1572], [10.262, 4.1048, 6.1572], [10.262, 6.1572, 4.1048], [8.2096, 4.1048, 8.2096], [8.2096, 6.1572, 10.262], [10.262, 4.1048, 10.262], [10.262, 6.1572, 8.2096], [8.2096, 8.2096, 0.0], [8.2096, 10.262, 2.0524], [10.262, 8.2096, 2.0524], [10.262, 10.262, 0.0], [8.2096, 8.2096, 4.1048], [8.2096, 10.262, 6.1572], [10.262, 8.2096, 6.1572], [10.262, 10.262, 4.1048], [8.2096, 8.2096, 8.2096], [8.2096, 10.262, 10.262], [10.262, 8.2096, 10.262], [10.262, 10.262, 8.2096]]}}, {"cell": "grain with one I", "site": "in place of one Ag, 12 neighbours at 3.02 Å and the next at 4.12", "energy_from_the_grain_eV": 0.0, "k_mesh": [6, 6, 6], "energy_eV": -821148.22179154, "stress_GPa": [[-0.9024, -0.0, -0.0], [-0.0, -0.9024, -0.0], [-0.0, -0.0, -0.9024]], "total_site_moment_bohr_magnetons": 0.0, "start_made_by": "relaxation in the learned potential PET-OMat", "start_angstrom": {"symbols": ["I", "Ag", "Ag", "Ag", "Ag", "Ag", "Ag", "Ag", "Ag", "Ag", "Ag", "Ag", "Ag", "Ag", "Ag", "Ag", "Ag", "Ag", "Ag", "Ag", "Ag", "Ag", "Ag", "Ag", "Ag", "Ag", "Ag", "Ag", "Ag", "Ag", "Ag", "Ag", "Ag", "Ag", "Ag", "Ag", "Ag", "Ag", "Ag", "Ag", "Ag", "Ag", "Ag", "Ag", "Ag", "Ag", "Ag", "Ag", "Ag", "Ag", "Ag", "Ag", "Ag", "Ag", "Ag", "Ag", "Ag", "Ag", "Ag", "Ag", "Ag", "Ag", "Ag", "Ag", "Ag", "Ag", "Ag", "Ag", "Ag", "Ag", "Ag", "Ag", "Ag", "Ag", "Ag", "Ag", "Ag", "Ag", "Ag", "Ag", "Ag", "Ag", "Ag", "Ag", "Ag", "Ag", "Ag", "Ag", "Ag", "Ag", "Ag", "Ag", "Ag", "Ag", "Ag", "Ag", "Ag", "Ag", "Ag", "Ag", "Ag", "Ag", "Ag", "Ag", "Ag", "Ag", "Ag", "Ag"], "cell": [[12.3144, 0.0, 0.0], [0.0, 12.3144, 0.0], [0.0, 0.0, 12.3144]], "positions": [[0.001142, 0.002503, 0.005775], [0.001142, 2.140513, 2.143785], [2.139151, 0.002503, 2.143785], [2.139151, 2.140513, 0.005775], [0.001142, 0.002503, 4.12742], [0.001142, 2.061624, 6.162975], [2.060262, 0.002503, 6.162975], [2.064857, 2.066219, 4.12955], [0.001142, 0.002503, 8.19853], [0.001142, 2.140513, 10.182165], [2.139151, 0.002503, 10.182165], [2.064857, 2.066219, 8.1964], [0.001142, 4.124149, 0.005775], [0.001142, 6.159703, 2.064896], [2.064857, 4.126279, 2.069491], [2.060262, 6.159703, 0.005775], [0.001142, 4.135341, 4.138613], [0.001142, 6.159703, 6.162975], [2.062496, 4.113173, 6.162975], [2.062496, 6.159703, 4.116445], [0.001142, 4.135341, 8.187337], [0.001142, 6.159703, 10.261054], [2.064857, 4.126279, 10.25646], [2.062496, 6.159703, 8.209505], [0.001142, 8.195258, 0.005775], [0.001142, 10.178893, 2.143785], [2.064857, 8.193128, 2.069491], [2.139151, 10.178893, 0.005775], [0.001142, 8.184065, 4.138613], [0.001142, 10.257782, 6.162975], [2.062496, 8.206234, 6.162975], [2.064857, 10.253188, 4.12955], [0.001142, 8.184065, 8.187337], [0.001142, 10.178893, 10.182165], [2.064857, 8.193128, 10.25646], [2.064857, 10.253188, 8.1964], [4.122787, 0.002503, 0.005775], [4.124917, 2.066219, 2.069491], [6.158342, 0.002503, 2.064896], [6.158342, 2.061624, 0.005775], [4.133979, 0.002503, 4.138613], [4.111811, 2.063858, 6.162975], [6.158342, 0.002503, 6.162975], [6.158342, 2.063858, 4.116445], [4.133979, 0.002503, 8.187337], [4.124917, 2.066219, 10.25646], [6.158342, 0.002503, 10.261054], [6.158342, 2.063858, 8.209505], [4.133979, 4.135341, 0.005775], [4.111811, 6.159703, 2.06713], [6.158342, 4.113173, 2.06713], [6.158342, 6.159703, 0.005775], [4.111352, 4.112714, 4.115986], [4.110989, 6.159703, 6.162975], [6.158342, 4.11235, 6.162975], [6.158342, 6.159703, 4.115622], [4.111352, 4.112714, 8.209965], [4.111811, 6.159703, 10.258821], [6.158342, 4.113173, 10.258821], [6.158342, 6.159703, 8.210328], [4.133979, 8.184065, 0.005775], [4.124917, 10.253188, 2.069491], [6.158342, 8.206234, 2.06713], [6.158342, 10.257782, 0.005775], [4.111352, 8.206693, 4.115986], [4.111811, 10.255549, 6.162975], [6.158342, 8.207056, 6.162975], [6.158342, 10.255549, 4.116445], [4.111352, 8.206693, 8.209965], [4.124917, 10.253188, 10.25646], [6.158342, 8.206234, 10.258821], [6.158342, 10.255549, 8.209505], [8.193896, 0.002503, 0.005775], [8.191766, 2.066219, 2.069491], [10.177532, 0.002503, 2.143785], [10.177532, 2.140513, 0.005775], [8.182704, 0.002503, 4.138613], [8.204872, 2.063858, 6.162975], [10.256421, 0.002503, 6.162975], [10.251826, 2.066219, 4.12955], [8.182704, 0.002503, 8.187337], [8.191766, 2.066219, 10.25646], [10.177532, 0.002503, 10.182165], [10.251826, 2.066219, 8.1964], [8.182704, 4.135341, 0.005775], [8.204872, 6.159703, 2.06713], [10.251826, 4.126279, 2.069491], [10.256421, 6.159703, 0.005775], [8.205331, 4.112714, 4.115986], [8.205694, 6.159703, 6.162975], [10.254187, 4.113173, 6.162975], [10.254187, 6.159703, 4.116445], [8.205331, 4.112714, 8.209965], [8.204872, 6.159703, 10.258821], [10.251826, 4.126279, 10.25646], [10.254187, 6.159703, 8.209505], [8.182704, 8.184065, 0.005775], [8.191766, 10.253188, 2.069491], [10.251826, 8.193128, 2.069491], [10.177532, 10.178893, 0.005775], [8.205331, 8.206693, 4.115986], [8.204872, 10.255549, 6.162975], [10.254187, 8.206234, 6.162975], [10.251826, 10.253188, 4.12955], [8.205331, 8.206693, 8.209965], [8.191766, 10.253188, 10.25646], [10.251826, 8.193128, 10.25646], [10.251826, 10.253188, 8.1964]]}, "relaxed_by_dft_angstrom": {"symbols": ["I", "Ag", "Ag", "Ag", "Ag", "Ag", "Ag", "Ag", "Ag", "Ag", "Ag", "Ag", "Ag", "Ag", "Ag", "Ag", "Ag", "Ag", "Ag", "Ag", "Ag", "Ag", "Ag", "Ag", "Ag", "Ag", "Ag", "Ag", "Ag", "Ag", "Ag", "Ag", "Ag", "Ag", "Ag", "Ag", "Ag", "Ag", "Ag", "Ag", "Ag", "Ag", "Ag", "Ag", "Ag", "Ag", "Ag", "Ag", "Ag", "Ag", "Ag", "Ag", "Ag", "Ag", "Ag", "Ag", "Ag", "Ag", "Ag", "Ag", "Ag", "Ag", "Ag", "Ag", "Ag", "Ag", "Ag", "Ag", "Ag", "Ag", "Ag", "Ag", "Ag", "Ag", "Ag", "Ag", "Ag", "Ag", "Ag", "Ag", "Ag", "Ag", "Ag", "Ag", "Ag", "Ag", "Ag", "Ag", "Ag", "Ag", "Ag", "Ag", "Ag", "Ag", "Ag", "Ag", "Ag", "Ag", "Ag", "Ag", "Ag", "Ag", "Ag", "Ag", "Ag", "Ag", "Ag", "Ag"], "cell": [[12.3144, 0.0, 0.0], [0.0, 12.3144, 0.0], [0.0, 0.0, 12.3144]], "positions": [[0.001142, 0.002503, 0.005775], [0.001142, 2.140513, 2.143785], [2.139152, 0.002503, 2.143785], [2.139152, 2.140513, 0.005775], [0.001142, 0.002503, 4.12742], [0.001142, 2.061624, 6.162975], [2.060263, 0.002503, 6.162975], [2.064857, 2.066219, 4.12955], [0.001142, 0.002503, 8.19853], [0.001142, 2.140513, 10.182165], [2.139152, 0.002503, 10.182165], [2.064857, 2.066219, 8.1964], [0.001142, 4.124149, 0.005775], [0.001142, 6.159703, 2.064896], [2.064857, 4.126279, 2.069491], [2.060263, 6.159703, 0.005775], [0.001142, 4.135341, 4.138613], [0.001142, 6.159703, 6.162975], [2.062496, 4.113173, 6.162975], [2.062496, 6.159703, 4.116445], [0.001142, 4.135341, 8.187337], [0.001142, 6.159703, 10.261054], [2.064857, 4.126279, 10.25646], [2.062496, 6.159703, 8.209505], [0.001142, 8.195258, 0.005775], [0.001142, 10.178893, 2.143785], [2.064857, 8.193128, 2.069491], [2.139152, 10.178893, 0.005775], [0.001142, 8.184065, 4.138613], [0.001142, 10.257782, 6.162975], [2.062496, 8.206234, 6.162975], [2.064857, 10.253188, 4.12955], [0.001142, 8.184065, 8.187337], [0.001142, 10.178893, 10.182165], [2.064857, 8.193128, 10.25646], [2.064857, 10.253188, 8.1964], [4.122787, 0.002503, 0.005775], [4.124917, 2.066219, 2.069491], [6.158342, 0.002503, 2.064896], [6.158342, 2.061624, 0.005775], [4.133979, 0.002503, 4.138613], [4.111811, 2.063858, 6.162975], [6.158342, 0.002503, 6.162975], [6.158342, 2.063858, 4.116445], [4.133979, 0.002503, 8.187337], [4.124917, 2.066219, 10.25646], [6.158342, 0.002503, 10.261054], [6.158342, 2.063858, 8.209505], [4.133979, 4.135341, 0.005775], [4.111811, 6.159703, 2.06713], [6.158342, 4.113173, 2.06713], [6.158342, 6.159703, 0.005775], [4.111352, 4.112714, 4.115986], [4.110989, 6.159703, 6.162975], [6.158342, 4.11235, 6.162975], [6.158342, 6.159703, 4.115622], [4.111352, 4.112714, 8.209965], [4.111811, 6.159703, 10.258821], [6.158342, 4.113173, 10.258821], [6.158342, 6.159703, 8.210328], [4.133979, 8.184065, 0.005775], [4.124917, 10.253188, 2.069491], [6.158342, 8.206234, 2.06713], [6.158342, 10.257782, 0.005775], [4.111352, 8.206693, 4.115986], [4.111811, 10.255549, 6.162975], [6.158342, 8.207056, 6.162975], [6.158342, 10.255549, 4.116445], [4.111352, 8.206693, 8.209965], [4.124917, 10.253188, 10.25646], [6.158342, 8.206234, 10.258821], [6.158342, 10.255549, 8.209505], [8.193896, 0.002503, 0.005775], [8.191766, 2.066219, 2.069491], [10.177532, 0.002503, 2.143785], [10.177532, 2.140513, 0.005775], [8.182704, 0.002503, 4.138613], [8.204872, 2.063858, 6.162975], [10.256421, 0.002503, 6.162975], [10.251826, 2.066219, 4.12955], [8.182704, 0.002503, 8.187337], [8.191766, 2.066219, 10.25646], [10.177532, 0.002503, 10.182165], [10.251826, 2.066219, 8.1964], [8.182704, 4.135341, 0.005775], [8.204872, 6.159703, 2.06713], [10.251826, 4.126279, 2.069491], [10.256421, 6.159703, 0.005775], [8.205331, 4.112714, 4.115986], [8.205694, 6.159703, 6.162975], [10.254187, 4.113173, 6.162975], [10.254187, 6.159703, 4.116445], [8.205331, 4.112714, 8.209965], [8.204872, 6.159703, 10.258821], [10.251826, 4.126279, 10.25646], [10.254187, 6.159703, 8.209505], [8.182704, 8.184065, 0.005775], [8.191766, 10.253188, 2.069491], [10.251826, 8.193128, 2.069491], [10.177532, 10.178893, 0.005775], [8.205331, 8.206693, 4.115986], [8.204872, 10.255549, 6.162975], [10.254187, 8.206234, 6.162975], [10.251826, 10.253188, 4.12955], [8.205331, 8.206693, 8.209965], [8.191766, 10.253188, 10.25646], [10.251826, 8.193128, 10.25646], [10.251826, 10.253188, 8.1964]]}}, {"cell": "close-packed stack, pure, with no fault", "dft_version": "0.2.0", "k_mesh": [15, 15, 5], "energy_eV": -182494.56517566176, "stress_GPa": [[0.1023, 0.0, 0.0], [0.0, 0.1023, 0.0], [0.0, 0.0, -0.0302]], "total_site_moment_bohr_magnetons": 0.0, "start_made_by": "the ideal lattice", "start_angstrom": {"symbols": ["Ag", "Ag", "Ag", "Ag", "Ag", "Ag", "Ag", "Ag", "Ag", "Ag", "Ag", "Ag", "Ag", "Ag", "Ag", "Ag", "Ag", "Ag", "Ag", "Ag", "Ag", "Ag", "Ag", "Ag"], "cell": [[5.805347, -0.0, 0.0], [2.902673, 5.027578, 0.0], [0.0, 0.0, 14.220137]], "positions": [[0.0, 0.0, 0.0], [1.451337, 2.513789, 0.0], [2.902673, -0.0, 0.0], [4.35401, 2.513789, 0.0], [1.451337, 0.83793, 2.370023], [2.902673, 3.351718, 2.370023], [4.35401, 0.83793, 2.370023], [5.805347, 3.351718, 2.370023], [2.902673, 1.675859, 4.740046], [4.35401, 4.189648, 4.740046], [5.805347, 1.675859, 4.740046], [7.256683, 4.189648, 4.740046], [4.35401, 2.513789, 7.110069], [2.902673, 0.0, 7.110069], [1.451337, 2.513789, 7.110069], [-0.0, 0.0, 7.110069], [5.805347, 3.351718, 9.480091], [4.35401, 0.83793, 9.480091], [2.902673, 3.351718, 9.480091], [1.451337, 0.83793, 9.480091], [7.256683, 4.189648, 11.850114], [5.805347, 1.675859, 11.850114], [4.35401, 4.189648, 11.850114], [2.902673, 1.675859, 11.850114]]}, "relaxed_by_dft_angstrom": {"symbols": ["Ag", "Ag", "Ag", "Ag", "Ag", "Ag", "Ag", "Ag", "Ag", "Ag", "Ag", "Ag", "Ag", "Ag", "Ag", "Ag", "Ag", "Ag", "Ag", "Ag", "Ag", "Ag", "Ag", "Ag"], "cell": [[5.805347, 0.0, 0.0], [2.902673, 5.027578, 0.0], [0.0, 0.0, 14.220137]], "positions": [[-0.0, -0.0, 0.0], [1.451336, 2.513789, 0.0], [2.902674, -0.0, 0.0], [4.35401, 2.513789, 0.0], [1.451337, 0.837929, 2.370023], [2.902673, 3.351718, 2.370023], [4.35401, 0.837929, 2.370023], [5.805347, 3.351718, 2.370023], [2.902673, 1.675859, 4.740046], [4.35401, 4.189648, 4.740046], [5.805347, 1.675859, 4.740046], [7.256683, 4.189648, 4.740046], [4.35401, 2.513789, 7.110069], [2.902674, -0.0, 7.110069], [1.451336, 2.513789, 7.110069], [-0.0, -0.0, 7.110069], [5.805347, 3.351718, 9.480091], [4.35401, 0.837929, 9.480091], [2.902673, 3.351718, 9.480091], [1.451337, 0.837929, 9.480091], [7.256683, 4.189648, 11.850114], [5.805347, 1.675859, 11.850114], [4.35401, 4.189648, 11.850114], [2.902673, 1.675859, 11.850114]]}}, {"cell": "close-packed stack, pure, with a fault", "dft_version": "0.2.0", "k_mesh": [15, 15, 5], "energy_eV": -182494.53199913597, "stress_GPa": [[0.1084, -0.0008, 0.0215], [-0.0008, 0.1075, -0.0124], [0.0215, -0.0124, -0.2204]], "total_site_moment_bohr_magnetons": 0.0, "start_made_by": "the ideal lattice", "start_angstrom": {"symbols": ["Ag", "Ag", "Ag", "Ag", "Ag", "Ag", "Ag", "Ag", "Ag", "Ag", "Ag", "Ag", "Ag", "Ag", "Ag", "Ag", "Ag", "Ag", "Ag", "Ag", "Ag", "Ag", "Ag", "Ag"], "cell": [[5.805347, -0.0, 0.0], [2.902673, 5.027578, 0.0], [-1.451337, 0.83793, 14.220137]], "positions": [[0.0, 0.0, 0.0], [1.451337, 2.513789, 0.0], [2.902673, -0.0, 0.0], [4.35401, 2.513789, 0.0], [1.451337, 0.83793, 2.370023], [2.902673, 3.351718, 2.370023], [4.35401, 0.83793, 2.370023], [5.805347, 3.351718, 2.370023], [2.902673, 1.675859, 4.740046], [4.35401, 4.189648, 4.740046], [5.805347, 1.675859, 4.740046], [7.256683, 4.189648, 4.740046], [4.35401, 2.513789, 7.110069], [5.805347, 5.027578, 7.110069], [1.451337, 2.513789, 7.110069], [2.902673, 5.027578, 7.110069], [5.805347, 3.351718, 9.480091], [4.35401, 0.83793, 9.480091], [2.902673, 3.351718, 9.480091], [1.451337, 0.83793, 9.480091], [1.451337, 4.189648, 11.850114], [0.0, 1.675859, 11.850114], [4.35401, 4.189648, 11.850114], [2.902673, 1.675859, 11.850114]]}, "relaxed_by_dft_angstrom": {"symbols": ["Ag", "Ag", "Ag", "Ag", "Ag", "Ag", "Ag", "Ag", "Ag", "Ag", "Ag", "Ag", "Ag", "Ag", "Ag", "Ag", "Ag", "Ag", "Ag", "Ag", "Ag", "Ag", "Ag", "Ag"], "cell": [[5.805347, 0.0, 0.0], [2.902673, 5.027578, 0.0], [-1.451337, 0.83793, 14.220137]], "positions": [[-0.00011, 6.3e-05, 0.003446], [1.451227, 2.513852, 0.003446], [2.902564, 6.3e-05, 0.003446], [4.3539, 2.513852, 0.003446], [1.451288, 0.837958, 2.375123], [2.902624, 3.351747, 2.375123], [4.353961, 0.837958, 2.375123], [5.805298, 3.351747, 2.375123], [2.902654, 1.67587, 4.741737], [4.353991, 4.189659, 4.741737], [5.805328, 1.67587, 4.741737], [7.256664, 4.189659, 4.741737], [4.354029, 2.513778, 7.108378], [5.805366, 5.027567, 7.108378], [1.451356, 2.513778, 7.108378], [2.902692, 5.027567, 7.108378], [5.805396, 3.35169, 9.474992], [4.354059, 0.837901, 9.474992], [2.902722, 3.35169, 9.474992], [1.451386, 0.837901, 9.474992], [1.451446, 4.189585, 11.846668], [0.00011, 1.675796, 11.846668], [4.35412, 4.189585, 11.846668], [2.902783, 1.675796, 11.846668]]}}, {"cell": "close-packed stack, one I, with no fault", "k_mesh": [15, 15, 5], "energy_eV": -182417.0486670193, "stress_GPa": [[-0.0308, 0.0, 0.0], [0.0, -0.0308, 0.0], [0.0, 0.0, 0.2375]], "total_site_moment_bohr_magnetons": 0.0, "start_made_by": "the ideal lattice", "start_angstrom": {"symbols": ["I", "Ag", "Ag", "Ag", "Ag", "Ag", "Ag", "Ag", "Ag", "Ag", "Ag", "Ag", "Ag", "Ag", "Ag", "Ag", "Ag", "Ag", "Ag", "Ag", "Ag", "Ag", "Ag", "Ag"], "cell": [[5.883128, -0.0, 0.0], [2.941564, 5.094939, 0.0], [0.0, 0.0, 14.410663]], "positions": [[0.0, 0.0, 0.0], [1.470782, 2.547469, 0.0], [2.941564, -0.0, 0.0], [4.412346, 2.547469, 0.0], [1.470782, 0.849156, 2.401777], [2.941564, 3.396626, 2.401777], [4.412346, 0.849156, 2.401777], [5.883128, 3.396626, 2.401777], [2.941564, 1.698313, 4.803554], [4.412346, 4.245782, 4.803554], [5.883128, 1.698313, 4.803554], [7.353911, 4.245782, 4.803554], [4.412346, 2.547469, 7.205331], [2.941564, 0.0, 7.205331], [1.470782, 2.547469, 7.205331], [-0.0, 0.0, 7.205331], [5.883128, 3.396626, 9.607108], [4.412346, 0.849156, 9.607108], [2.941564, 3.396626, 9.607108], [1.470782, 0.849156, 9.607108], [7.353911, 4.245782, 12.008886], [5.883128, 1.698313, 12.008886], [4.412346, 4.245782, 12.008886], [2.941564, 1.698313, 12.008886]]}, "relaxed_by_dft_angstrom": {"symbols": ["I", "Ag", "Ag", "Ag", "Ag", "Ag", "Ag", "Ag", "Ag", "Ag", "Ag", "Ag", "Ag", "Ag", "Ag", "Ag", "Ag", "Ag", "Ag", "Ag", "Ag", "Ag", "Ag", "Ag"], "cell": [[5.883128, 0.0, 0.0], [2.941564, 5.094939, 0.0], [0.0, 0.0, 14.410663]], "positions": [[0.0, -0.0, -0.0], [1.470782, 2.547469, -0.0], [2.941564, -0.0, -0.0], [4.412346, 2.547469, -0.0], [1.512501, 0.873242, 2.548633], [2.941564, 3.348453, 2.548633], [4.370628, 0.873242, 2.548633], [5.883128, 3.396626, 2.445898], [2.941564, 1.698313, 4.894489], [4.416733, 4.24325, 4.849247], [5.883128, 1.703378, 4.849247], [7.349524, 4.24325, 4.849247], [4.412346, 2.547469, 7.205331], [2.941564, -0.0, 7.205331], [1.470782, 2.547469, 7.205331], [0.0, -0.0, 7.205331], [5.883128, 3.396626, 9.516173], [4.40796, 0.851689, 9.561415], [2.941564, 3.391561, 9.561415], [1.475169, 0.851689, 9.561415], [7.312192, 4.221696, 11.86203], [5.883128, 1.746485, 11.86203], [4.454065, 4.221696, 11.86203], [2.941564, 1.698313, 11.964764]]}}, {"cell": "close-packed stack, one I in layer 1 from a fault", "k_mesh": [15, 15, 5], "energy_eV": -182417.0394254805, "stress_GPa": [[0.0868, -0.0203, -0.115], [-0.0203, 0.0634, 0.0664], [-0.115, 0.0664, 0.1667]], "total_site_moment_bohr_magnetons": 0.0, "start_made_by": "the ideal lattice", "start_angstrom": {"symbols": ["I", "Ag", "Ag", "Ag", "Ag", "Ag", "Ag", "Ag", "Ag", "Ag", "Ag", "Ag", "Ag", "Ag", "Ag", "Ag", "Ag", "Ag", "Ag", "Ag", "Ag", "Ag", "Ag", "Ag"], "cell": [[5.883128, -0.0, 0.0], [2.941564, 5.094939, 0.0], [-1.470782, 0.849156, 14.410663]], "positions": [[0.0, 0.0, 0.0], [1.470782, 2.547469, 0.0], [2.941564, -0.0, 0.0], [4.412346, 2.547469, 0.0], [1.470782, 0.849156, 2.401777], [2.941564, 3.396626, 2.401777], [4.412346, 0.849156, 2.401777], [5.883128, 3.396626, 2.401777], [2.941564, 1.698313, 4.803554], [4.412346, 4.245782, 4.803554], [5.883128, 1.698313, 4.803554], [7.353911, 4.245782, 4.803554], [4.412346, 2.547469, 7.205331], [5.883128, 5.094939, 7.205331], [1.470782, 2.547469, 7.205331], [2.941564, 5.094939, 7.205331], [5.883128, 3.396626, 9.607108], [4.412346, 0.849156, 9.607108], [2.941564, 3.396626, 9.607108], [1.470782, 0.849156, 9.607108], [1.470782, 4.245782, 12.008886], [-0.0, 1.698313, 12.008886], [4.412346, 4.245782, 12.008886], [2.941564, 1.698313, 12.008886]]}, "relaxed_by_dft_angstrom": {"symbols": ["I", "Ag", "Ag", "Ag", "Ag", "Ag", "Ag", "Ag", "Ag", "Ag", "Ag", "Ag", "Ag", "Ag", "Ag", "Ag", "Ag", "Ag", "Ag", "Ag", "Ag", "Ag", "Ag", "Ag"], "cell": [[5.883128, 0.0, 0.0], [2.941564, 5.094939, 0.0], [-1.470782, 0.849156, 14.410663]], "positions": [[-0.00024, 0.000139, -0.004203], [1.476615, 2.544102, -6.7e-05], [2.942093, 0.004888, 0.003186], [4.408377, 2.544567, 0.003186], [1.512471, 0.874234, 2.546116], [2.940691, 3.347984, 2.546116], [4.370141, 0.873523, 2.553839], [5.883787, 3.396246, 2.432812], [2.937841, 1.700462, 4.901424], [4.417164, 4.243001, 4.841538], [5.885187, 1.703917, 4.848372], [7.350086, 4.241197, 4.848372], [4.416774, 2.549735, 7.203929], [5.88338, 5.089971, 7.203929], [1.465271, 2.550651, 7.214188], [2.940796, 5.095382, 7.200384], [5.868353, 3.405156, 9.550341], [4.410524, 0.850208, 9.559798], [2.955858, 3.402678, 9.544802], [1.472687, 0.833751, 9.544802], [1.472642, 4.200297, 11.863932], [0.040322, 1.719444, 11.863932], [4.412754, 4.245547, 11.968353], [2.900219, 1.722183, 11.867544]]}}, {"cell": "close-packed stack, one I in layer 2 from a fault", "k_mesh": [15, 15, 5], "energy_eV": -182417.00819982038, "stress_GPa": [[0.0518, -0.0063, -0.0868], [-0.0063, 0.0445, 0.0501], [-0.0868, 0.0501, 0.051]], "total_site_moment_bohr_magnetons": 0.0, "start_made_by": "the ideal lattice", "start_angstrom": {"symbols": ["Ag", "Ag", "Ag", "Ag", "I", "Ag", "Ag", "Ag", "Ag", "Ag", "Ag", "Ag", "Ag", "Ag", "Ag", "Ag", "Ag", "Ag", "Ag", "Ag", "Ag", "Ag", "Ag", "Ag"], "cell": [[5.883128, -0.0, 0.0], [2.941564, 5.094939, 0.0], [-1.470782, 0.849156, 14.410663]], "positions": [[0.0, 0.0, 0.0], [1.470782, 2.547469, 0.0], [2.941564, -0.0, 0.0], [4.412346, 2.547469, 0.0], [1.470782, 0.849156, 2.401777], [2.941564, 3.396626, 2.401777], [4.412346, 0.849156, 2.401777], [5.883128, 3.396626, 2.401777], [2.941564, 1.698313, 4.803554], [4.412346, 4.245782, 4.803554], [5.883128, 1.698313, 4.803554], [7.353911, 4.245782, 4.803554], [4.412346, 2.547469, 7.205331], [5.883128, 5.094939, 7.205331], [1.470782, 2.547469, 7.205331], [2.941564, 5.094939, 7.205331], [5.883128, 3.396626, 9.607108], [4.412346, 0.849156, 9.607108], [2.941564, 3.396626, 9.607108], [1.470782, 0.849156, 9.607108], [1.470782, 4.245782, 12.008886], [-0.0, 1.698313, 12.008886], [4.412346, 4.245782, 12.008886], [2.941564, 1.698313, 12.008886]]}, "relaxed_by_dft_angstrom": {"symbols": ["Ag", "Ag", "Ag", "Ag", "I", "Ag", "Ag", "Ag", "Ag", "Ag", "Ag", "Ag", "Ag", "Ag", "Ag", "Ag", "Ag", "Ag", "Ag", "Ag", "Ag", "Ag", "Ag", "Ag"], "cell": [[5.883128, 0.0, 0.0], [2.941564, 5.094939, 0.0], [-1.470782, 0.849156, 14.410663]], "positions": [[-0.042552, -0.024658, -0.136286], [1.47086, 2.59665, -0.136286], [2.983025, -0.023938, -0.144481], [4.413172, 2.546993, -0.04963], [1.471611, 0.848678, 2.392476], [2.943712, 3.395386, 2.408095], [4.413088, 0.849211, 2.407014], [5.883452, 3.395956, 2.407014], [2.983532, 1.722636, 4.945068], [4.412266, 4.197276, 4.945068], [5.841256, 1.722488, 4.949624], [7.354337, 4.245536, 4.847647], [4.411022, 2.548234, 7.300359], [5.886227, 5.09315, 7.245222], [1.471729, 2.550236, 7.247881], [2.939642, 5.092735, 7.247881], [5.88826, 3.400123, 9.607768], [4.411883, 0.842963, 9.607768], [2.934593, 3.40065, 9.599571], [1.470629, 0.849245, 9.60643], [1.482254, 4.239159, 11.953485], [-0.002966, 1.700025, 11.965675], [4.399169, 4.235829, 11.944631], [2.943595, 1.714701, 11.944631]]}}, {"cell": "close-packed stack, one I in layer 3 from a fault", "k_mesh": [15, 15, 5], "energy_eV": -182416.9860796502, "stress_GPa": [[0.0393, -0.0095, -0.0875], [-0.0095, 0.0283, 0.0505], [-0.0875, 0.0505, -0.05]], "total_site_moment_bohr_magnetons": 0.0, "start_made_by": "the ideal lattice", "start_angstrom": {"symbols": ["Ag", "Ag", "Ag", "Ag", "Ag", "Ag", "Ag", "Ag", "I", "Ag", "Ag", "Ag", "Ag", "Ag", "Ag", "Ag", "Ag", "Ag", "Ag", "Ag", "Ag", "Ag", "Ag", "Ag"], "cell": [[5.883128, -0.0, 0.0], [2.941564, 5.094939, 0.0], [-1.470782, 0.849156, 14.410663]], "positions": [[0.0, 0.0, 0.0], [1.470782, 2.547469, 0.0], [2.941564, -0.0, 0.0], [4.412346, 2.547469, 0.0], [1.470782, 0.849156, 2.401777], [2.941564, 3.396626, 2.401777], [4.412346, 0.849156, 2.401777], [5.883128, 3.396626, 2.401777], [2.941564, 1.698313, 4.803554], [4.412346, 4.245782, 4.803554], [5.883128, 1.698313, 4.803554], [7.353911, 4.245782, 4.803554], [4.412346, 2.547469, 7.205331], [5.883128, 5.094939, 7.205331], [1.470782, 2.547469, 7.205331], [2.941564, 5.094939, 7.205331], [5.883128, 3.396626, 9.607108], [4.412346, 0.849156, 9.607108], [2.941564, 3.396626, 9.607108], [1.470782, 0.849156, 9.607108], [1.470782, 4.245782, 12.008886], [-0.0, 1.698313, 12.008886], [4.412346, 4.245782, 12.008886], [2.941564, 1.698313, 12.008886]]}, "relaxed_by_dft_angstrom": {"symbols": ["Ag", "Ag", "Ag", "Ag", "Ag", "Ag", "Ag", "Ag", "I", "Ag", "Ag", "Ag", "Ag", "Ag", "Ag", "Ag", "Ag", "Ag", "Ag", "Ag", "Ag", "Ag", "Ag", "Ag"], "cell": [[5.883128, 0.0, 0.0], [2.941564, 5.094939, 0.0], [-1.470782, 0.849156, 14.410663]], "positions": [[0.00391, -0.002257, -0.095597], [1.47099, 2.54735, -0.038453], [2.941058, -0.002723, -0.037813], [4.414451, 2.54927, -0.037813], [1.427872, 0.824138, 2.263463], [2.941775, 3.446297, 2.263463], [4.455531, 0.824223, 2.259688], [5.883896, 3.396182, 2.363687], [2.941033, 1.69862, 4.804007], [4.412234, 4.245847, 4.802569], [5.883212, 1.698215, 4.804809], [7.354037, 4.245759, 4.804809], [4.454478, 2.573261, 7.343365], [5.881858, 5.045556, 7.343365], [1.428828, 2.571692, 7.352589], [2.94189, 5.094751, 7.246013], [5.877277, 3.400004, 9.700701], [4.414618, 0.847845, 9.637902], [2.944398, 3.401288, 9.648745], [1.468161, 0.84437, 9.648745], [1.475855, 4.247829, 12.000715], [0.000763, 1.692896, 12.000715], [4.406708, 4.249037, 12.025752], [2.938962, 1.699815, 12.001198]]}}], "run_times": ["r²SCAN equation of state in the DFT code (1 atoms): 14 s on 16 vCPUs (Intel Xeon).", "vibrations with the learned potential PET-OMat (108 atoms): 63 s on 16 vCPUs (Intel Xeon).", "search for sites, and vibrations, with the learned potential PET-OMat (108 atoms): 87 s on 16 vCPUs (AMD EPYC).", "r²SCAN relaxation, 4 runs (24 to 108 atoms): 33 to 149 s each on 16 vCPUs (AMD EPYC).", "r²SCAN relaxation, 4 runs (24 atoms): 87 to 393 s each on 60 vCPUs (AMD EPYC).", "search for states of lower symmetry with the learned potential PET-OMat (24 atoms): 39 s on 16 vCPUs (AMD EPYC)."]}